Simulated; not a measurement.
{"formula": "Ba3V2O8", "space_group": "R-3m", "property": "the gap in a hybrid made for molecules, with unscreened exchange at long range", "method": {"name": "a long-range corrected hybrid, starting from the crystal as relaxed in r²SCAN", "program": "dft", "settings": {"hybrid": "LC-wPBE"}, "run_in": "LC-ωPBE", "as_run": ["The DFT code calculated the crystal as relaxed in r²SCAN, with no atom moved, in LC-ωPBE, which has no exact exchange at short range and 100% at long range, on PBE."], "in_general": "CAM-B3LYP (Yanai et al., 2004) and LC-ωPBE (Vydrov and Scuseria, 2006) lack a crystal's screening. Spin–orbit coupling and zero-point motion are left out. Allowing for those, in our tests CAM-B3LYP's gaps were 1 to 3 eV too wide in semiconductors and main-group oxides, and LC-ωPBE's 4 to 5, reaching 5 and 7 with partly filled d shells. CAM-B3LYP was within about 1 eV in alkali halides and alkaline-earth fluorides. The DFT code gives the levels and the moments. Our own scripts find the band edges, taking levels between the k-mesh's points from a like hybrid of shorter range."}, "notes": ["The DFT code calculated the crystal as relaxed in r²SCAN, with no atom moved, in LC-ωPBE, which has no exact exchange at short range and 100% at long range, on PBE."], "values": {"band_gap_by_LC-ωPBE_in_eV": 10.95}, "structure": {"cell": {"a": 5.79, "c": 21.344}, "sites": [["Ba", "3a", 0, 0, 0], ["Ba", "6c", 0, 0, 0.2051], ["V", "6c", 0, 0, 0.4072], ["O", "6c", 0, 0, 0.3276], ["O", "18h", 0.161, 0.839, 0.5657]], "relaxed_in": "r²SCAN", "starting_structure": "a measured one from the Crystallography Open Database"}, "notes_on_the_results": {"notes": ["Band gap (LC-ωPBE): 10.95 eV, indirect, from the zone-boundary point k = (0, 0, 1.5) to the zone-boundary point k = (0.5, 0, 0.5). The least direct gap is 11.14 eV, at the zone-boundary point k = (0.5, 0, 0.5). r²SCAN's own gap is 4.19 eV, and its least direct gap is 4.35 eV. Here k is in the reciprocal axes of the conventional cell."]}, "run_times": {"this_calculation": ["LC-ωPBE single point (13 atoms, 25 k-points): 19 s on 16 vCPUs (Intel Xeon).", "The DFT code, double-range-separated hybrid single point with band energies (13 atoms, 25 k-points, bands at 4 k-points): 22 s on 16 vCPUs (AMD EPYC).", "Together these used 11 vCPU-minutes."]}}